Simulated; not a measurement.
{"formula": "Tl3TiCl6", "space_group": "P2_1/c", "property": "band gap", "method": {"name": "HSE06, without phonons or spin–orbit coupling, but for the values that name the coupling", "program": "dft", "known_error": "In our tests on 44 magnetic insulators of 3d metals, HSE06 missed the measured gap, mostly an edge of absorption, by 0.7 eV on average, and was usually too wide."}, "notes": ["Excitations within a partly filled d shell can absorb light far below this gap.", "That is with the moments along c, and is only an estimate, since a magnet's band edges may be other states in the two methods.", "Coordinates of k are in the reciprocal axes of the conventional cell.", "The remaining notes are on the crystal's structure and ground state.", "r²SCAN+U+rVV10 can choose the wrong magnetic order, or give one to a crystal that really has none.", "A U can give moments to a compound with one d electron that really has none, as it does the metal SrVO₃, and VO₂, whose ions really pair."], "caution": "The crystal's structure or ground state is in some doubt; see the notes after the results.", "structure": {"cell": {"a": 6.846, "b": 8.075, "c": 11.793, "beta": 119.5}, "sites": [["Tl", "2a", 0, 0, 0], ["Tl", "4e", 0.1991, 0.0863, 0.7465], ["Ti", "2d", 0.5, 0, 0.5], ["Cl", "4e", 0.1613, 0.1493, 0.4654], ["Cl", "4e", 0.2987, 0.7411, 0.4359], ["Cl", "4e", 0.4044, 0.0567, 0.2739]], "relaxed_in": "r²SCAN+U+rVV10 (U = 1.4 eV on Ti)", "starting_structure": "a calculated one from the Alexandria database"}, "values": {"band_gap_eV": 2.54, "gap_type": "direct", "valence_top_at": "zone-boundary point k = (0.5, 0, 0)", "conduction_bottom_at": "zone-boundary point k = (0.5, 0, 0)", "least_direct_gap_eV": 2.54, "band_gap_with_spin_orbit_eV": 2.51, "sizes_of_the_largest_moments_within_atomic_spheres_μB": {"Ti": 0.82}}, "ground_state": {"method": "r²SCAN+U+rVV10", "program": "dft", "energy_above_hull_meV_per_atom": 9, "band_gap_eV": 1.68, "band_gap_with_spin_orbit_eV": 1.65, "magnetic_order": "ferromagnetic", "kind_of_order_is_decided_in_this_method": false}, "notes_on_the_results": {"notes": ["Both edges belong to the majority spin.", "The gap with spin–orbit coupling is HSE06's, less the 0.03 eV that the coupling takes from the gap in r²SCAN+U+rVV10 on this structure.", "The remaining notes are on the crystal's structure and ground state.", "The magnetic order is undecided, since the lowest states are too close to rank with confidence.", "The gap depends on the order: in r²SCAN+U+rVV10 and on the same k-points, another state, with opposed spins and no net moment, has a gap that is 0.08 eV wider."]}, "run_times": {"this_property": ["HSE06 single point with band energies (20 atoms, 12 k-points, bands at 7 k-points, spin-polarised): 1.9 min on 16 vCPUs (Intel Xeon)."]}}